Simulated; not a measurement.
{"fragment": "Zr(N(CH3)2)2", "formula": "ZrC4H12N2", "face": "D0₂₃-ZrAl₃(110)", "about": "Part of a network of reactions for the thermal atomic layer deposition of ZrAl3 on itself. The slab was cut from the crystal at rev-vdW-DF2's lattice (a = 4.007, c = 17.296 Å), and is 8.6 Å thick, with its lowest 57% of atoms held and Al outermost. In rev-vdW-DF2 it had the lowest surface energy of 26 endings of 5 low-index faces that aren't polar, each in its smallest cell, at chemical potentials midway between those of the film's equilibria with its two neighbouring solids. In rev-vdW-DF2's tests of this slab with Cl, CO and an adatom, a finer k-mesh than the energies' moved an energy of adsorption by up to 0.03 eV (1.9%), a wider cell (where the site was the same) by 0.01 eV (0.7%), and more held layers by 0.05 eV (3.6%), where the percentages are of those energies' mean size. The film is taken to be this form of the crystal, though it may grow in another, or be amorphous.", "method": "Plane-wave PAW DFT. rev-vdW-DF2 made the structures and vibrations, from starts that learned potentials proposed, and r²SCAN+rVV10, optB88-vdW and RPBE are single points on those structures. optB88-vdW is close kin to rev-vdW-DF2, so their agreement shows little, and RPBE has no dispersion, so it binds large fragments too weakly. A star marks what is adsorbed. Each fragment is alone in its cell on a clean face, where a film that grows is crowded and rough. Energies are electronic, with no zero-point energy unless they say so. The slab is Al66Zr18, with its lowest 48 atoms held, in a cell of 1.47 nm² by 27.5 Å, with a dipole correction. Its k-mesh is 2×2 shifted for structures and 3×3 shifted for energies, which are extrapolated from a Gaussian smearing of 0.2 eV. Each energy had a search for lower electronic states. rev-vdW-DF2's also tested for a magnet, and the other methods have spin only where it found one. Free molecules and solids were relaxed in rev-vdW-DF2 too, in cells and meshes of their own, and each method has one cutoff for them and the slab. Atoms count as bonded within 1.22 times the sum of their covalent radii plus 0.1 Å, and hollows of different stacking aren't told apart. Wavenumbers are with the slab held still, so by the reduced mass the stretch of a bond to one of its atoms is too low, by up to about half where that atom is much the lighter.", "search": "The learned potential PET-MAD relaxed 112 starts, which were made by docking it at random sites. It then tried 96 changes to the lowest. Another learned potential relaxed 144 more starts. DFT relaxed 5 of the proposed structures.", "known_errors": ["Against 9 binding energies of H, O and small molecules on Ru, Rh and Ir, derived from measurements, the mean absolute error was 0.33 eV (29% of the mean size) in rev-vdW-DF2, 0.49 (43%) in r²SCAN+rVV10, 0.33 (29%) in optB88-vdW and 0.29 (25%) in RPBE. In rev-vdW-DF2, all of them were too strong. RPBE's error is mostly that of NH₃ and two alkanes, which it binds too weakly or not at all. In rev-vdW-DF2, 7 differences between them of over 0.2 eV (0.61 on average) were 25% off, and 100% had the right sign. So rev-vdW-DF2 missed our pass mark (0.2 eV and 25%, with differences under 50% off and 85% right in sign). Trends between faces are barely tested. No measured case had a halogen, a precursor or a large ligand, or was on Mo or a compound.", "In all 26 whole reactions that were checked against tabulated enthalpies (of metal halides, carbonyls and RuO₄), all four methods put the way from the gaseous precursor to the film too far uphill, by a mean 1.6 to 1.9 eV a molecule (47% to 57% of the mean size). Their spread doesn't show this error, and how it's shared among the steps is unknown.", "A random 75 early fragments were searched again, about three times as hard and from another seed. In rev-vdW-DF2 that found a state over 0.1 eV lower (3% of a mean formation energy) in 6 of them, by at most 0.8 eV. The larger ones among them had had about 50 to 65 starts on PET-MAD, where later ones have 112."], "formation_energy_eV": {"reaction": "Zr(solid) + 4 CH4(g) + 2 NH3(g) → Zr(N(CH3)2)2* + 5 H2(g)", "rev-vdW-DF2": 1.13, "r²SCAN+rVV10": 1.34, "optB88-vdW": 0.96, "RPBE": 3.02, "range": "2.06 eV, 128% of their mean size (0.38 eV without RPBE)", "signs": "agree"}, "in_rev-vdW-DF2": {"bonded": "Zr to 5 Al; N to 1 Al (×2)", "bonds_to_the_slab_Å": {"Zr1–Al(s)": [2.72, 2.85, 2.86, 2.93, 2.97], "N6–Al(s)": [2.03], "N15–Al(s)": [2.03]}, "own_bonds_Å": {"Zr1–N6": 2.27, "C2–N6": 1.48, "N6–C7": 1.48, "Zr1–C11": 2.78, "Zr1–N15": 2.22, "C11–N15": 1.47, "N15–C16": 1.47}, "bader_charge_e": -0.41, "bader_charges_e": {"Zr1": 1.2, "C2": 0.27, "N6": -1.36, "C7": 0.3, "C11": 0.26, "N15": -1.36, "C16": 0.32}, "work_function_eV": {"clean": 4.21, "with_it": 3.33}, "largest_move_of_a_slab_atom_Å": 0.37, "poses_and_their_eV_above_it_on_the_structures_mesh": [["Zr to 5 Al; N to 1 Al (×2)", 0.0], ["Zr to 5 Al; N to 1 Al", 0.03], ["Zr to 5 Al; N to 1 Al", 0.07], ["Zr to 4 Al and 1 Zr; N to 1 Al (×2)", 0.15]], "structure_Å": "Zr1 0.00 0.00 1.24; C2 2.61 0.97 2.57; H3 2.18 1.03 3.59; H4 2.32 1.86 2.00; H5 3.71 0.99 2.68; N6 2.17 -0.26 1.87; C7 2.54 -1.43 2.69; H8 3.63 -1.43 2.89; H9 2.03 -1.42 3.67; H10 2.29 -2.36 2.16; C11 -2.12 -0.94 2.76; H12 -3.11 -1.43 2.62; H13 -1.41 -1.68 2.31; H14 -1.91 -0.86 3.84; N15 -2.02 0.36 2.09; C16 -2.57 1.45 2.91; H17 -2.03 1.53 3.87; H18 -3.64 1.28 3.13; H19 -2.46 2.40 2.37; Al(s) 0.04 0.05 -1.48; Al(s) -2.60 0.49 0.15; Al(s) -0.45 2.55 0.05; Al(s) 0.55 -2.47 -0.24; Al(s) 2.62 -0.44 -0.09"}, "run_times": ["a search for a fragment's poses with the learned potential PET-MAD (103 atoms): 1,069 s on 16 vCPUs (AMD EPYC).", "relaxations with a learned potential, and not DFT (103 atoms): 35 s on one shared H100.", "rev-vdW-DF2 relaxation of a slab, 6 runs (84 to 103 atoms): 34 to 709 s each on 16 vCPUs (AMD EPYC, Intel Xeon).", "rev-vdW-DF2 single point on a slab, with a search for lower electronic states, 4 runs (84 to 103 atoms): 20 to 353 s each on 16 vCPUs (AMD EPYC).", "r²SCAN+rVV10 single point on a slab, with a search for lower electronic states, 2 runs (84 to 103 atoms): 112 to 199 s each on 16 vCPUs (AMD EPYC, Intel Xeon).", "optB88-vdW single point on a slab, with a search for lower electronic states, 2 runs (84 to 103 atoms): 50 to 71 s each on 16 vCPUs (AMD EPYC).", "RPBE single point on a slab, with a search for lower electronic states, 2 runs (84 to 103 atoms): 30 to 65 s each on 16 vCPUs (AMD EPYC, Intel Xeon).", "rev-vdW-DF2 force constants of an adsorbate by finite differences in the DFT code, 4 runs (103 atoms): 385 to 588 s each on 16 vCPUs (AMD EPYC, Intel Xeon)."]}